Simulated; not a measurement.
{"material": "amorphous Nb₃₅Ti₃₅Zr₃₀ oxide", "nominal_atomic_percent": {"Nb": 11.02, "O": 68.5, "Ti": 11.02, "Zr": 9.45}, "how_its_cells_were_made": "The learned potential PET-MAD-S 1.6 cooled 6 melts of about 100 atoms (starting temperature 3600 to 4300 K) at 78 to 95 K/ps, with its pressure corrected to DFT's, to 45% of their starting temperature, and then to 300 K in a few ps. VASP, in r²SCAN+rVV10 without spin, then relaxed each glass's atoms and volume at 0 K. Springs kept the hot anions from pairing. So fast a quench leaves more disorder than a real glass has, and the composition may really crystallise or unmix.", "cell": "Number 2 of 6. One cell's values scatter about the glass's.", "atoms_in_the_cell": {"Nb": 10, "O": 67, "Ti": 11, "Zr": 10}, "structure": {"method": "A learned potential's quench, last relaxed in r²SCAN+rVV10 by our DFT code.", "cubic_cell_side_angstrom": 10.78, "positions_angstrom": {"Nb": [[2.27, 1.69, 10.1], [6.5, 5.31, 5.3], [10.51, 4.14, 6.8], [4.74, 6.01, 2.68], [7.81, 3.63, 1.02], [3.15, 10.67, 2.57], [2.42, 7.16, 1.0], [9.77, 2.15, 3.86], [5.11, 2.76, 2.96], [8.12, 9.36, 7.47]], "O": [[3.32, 9.64, 8.35], [0.86, 7.83, 2.0], [9.33, 8.56, 3.13], [5.98, 4.46, 3.47], [2.66, 1.08, 6.38], [2.4, 0.45, 0.58], [6.06, 7.37, 2.57], [1.35, 5.38, 1.52], [8.52, 9.48, 9.48], [7.97, 1.5, 4.45], [10.27, 5.91, 6.54], [9.79, 5.77, 2.78], [3.36, 3.2, 4.31], [9.83, 3.6, 5.07], [3.57, 1.8, 2.25], [1.13, 2.86, 6.52], [9.23, 3.17, 7.74], [6.87, 1.63, 8.12], [0.91, 7.4, 4.84], [5.01, 4.95, 8.6], [1.4, 9.66, 6.36], [5.69, 9.83, 10.52], [7.02, 3.67, 5.94], [1.41, 10.19, 2.9], [4.66, 5.98, 4.71], [3.71, 8.27, 5.85], [8.94, 7.67, 7.92], [5.41, 1.6, 4.32], [6.84, 3.24, 10.03], [5.0, 0.05, 6.94], [3.95, 7.16, 8.77], [4.22, 6.58, 0.86], [4.0, 4.28, 2.0], [3.05, 6.88, 3.05], [1.54, 5.0, 4.04], [7.08, 6.51, 9.61], [9.63, 0.28, 2.78], [6.32, 6.43, 6.79], [7.76, 6.31, 4.44], [3.62, 10.51, 4.35], [4.24, 9.34, 1.92], [0.77, 2.29, 3.23], [7.32, 10.43, 6.01], [10.58, 9.82, 0.4], [1.4, 3.04, 0.43], [4.23, 1.17, 9.46], [9.19, 8.88, 5.78], [10.27, 0.74, 5.17], [2.93, 4.82, 6.55], [6.39, 2.43, 1.65], [1.85, 7.01, 7.38], [7.76, 8.14, 0.85], [0.94, 0.95, 8.96], [7.38, 5.33, 1.4], [9.82, 6.51, 10.56], [9.6, 10.73, 7.68], [0.75, 4.54, 8.61], [9.0, 3.05, 2.31], [3.17, 3.39, 9.28], [9.1, 1.19, 10.1], [1.83, 6.35, 10.05], [6.33, 8.85, 8.12], [6.91, 9.97, 2.76], [9.24, 3.78, 10.45], [2.45, 8.67, 10.73], [4.74, 2.73, 6.83], [0.48, 8.82, 8.69]], "Ti": [[0.59, 6.38, 3.25], [3.05, 2.9, 6.02], [4.99, 10.24, 8.8], [2.2, 8.26, 8.94], [10.09, 10.5, 9.59], [3.44, 10.04, 6.15], [10.62, 9.6, 2.17], [5.71, 6.73, 8.46], [8.5, 7.55, 9.95], [6.12, 9.11, 1.41], [8.29, 2.42, 9.11]], "Zr": [[2.9, 5.32, 8.51], [0.01, 7.91, 6.72], [2.77, 6.6, 5.38], [8.19, 6.94, 2.53], [0.23, 4.85, 10.51], [5.17, 2.9, 8.81], [6.49, 1.57, 6.01], [2.06, 3.62, 2.57], [8.41, 10.19, 4.22], [0.66, 0.68, 6.74]]}}, "density": {"method": "The volume that VASP's r²SCAN+rVV10 gave after the learned potential's quench.", "known_error": "It was 4% from the measured density (root mean square) in 45 oxide glasses and dense films.", "g_per_cm3": 4.56}, "thermal_conductivity": {"method": "Calculated by the harmonic theory of Allen and Feldman, in r²SCAN+rVV10 without spin, by our plane-wave PAW DFT code. That relaxed the cell's atoms again at its volume, to 0.003 eV/Å, and found its force constants by perturbation theory, at 500 eV and Γ. They were interpolated to 4×4×4 wavevectors, with the long-ranged forces of the Born charges. A mode's diffusivity sums its couplings to the others by the heat flux, and we gave that sum's delta function a Gaussian's standard deviation of 1.2 meV, which is four spacings of the lower half of the modes. The modes have Bose–Einstein statistics, and the structure is frozen at every temperature. Anharmonicity, the long free paths of sound waves, any electrons' heat and a film's interfaces are left out.", "known_error": "It usually reads low, and it failed its check on films. For about 55 bulk oxide glasses at room temperature, it gave a median 0.8 of the measured value, and 0.65 to 1.1 for eight in ten. About a quarter of those were measured as diffusivities, which we multiplied by our own heat capacities. For 19 oxide and nitride films the median was 0.8 too, but that range was 0.5 to 1.6, and it predicted the changes between one laboratory's films no better than assuming none. In–Zn and In–Ga–Zn oxides read 0.45 to 0.75, and no oxide of Hf or Zr could be checked. Other temperatures are nearly unchecked, and the cold values can be much lower still, as Si₃N₄'s was at 100 K.", "at_300_k_w_per_m_k": 0.991, "along_x_y_and_z_at_300_k_w_per_m_k": [0.971, 0.978, 1.02], "by_temperature_w_per_m_k": {"100 K": 0.477, "150 K": 0.675, "200 K": 0.816, "250 K": 0.917, "300 K": 0.991, "400 K": 1.08, "500 K": 1.14, "600 K": 1.17}}, "dielectric_response": {"method": "Perturbation theory in r²SCAN+rVV10 by our DFT code, on a shifted 2×2×2 mesh, with the ions' part from the harmonic modes at Γ. One soft mode can dominate that part in a cell.", "known_error": "These weren't themselves checked against measurements. In 356 oxide cells both constants were a median 2% above those of a method in VASP, whose static constant erred by about 25% against measured oxides. That one was 1.6 to 1.8 times too high for five of nine films with much La or Zr, and only 0.4 to 0.6 of the four highest measured constants, those of Nb₂O₅, SrTa₂O₆, LaLuO₃ and a bismuth borate.", "electronic_dielectric_constant": 4.93, "static_dielectric_constant": 26.4, "mean_born_charges_e": {"Nb": 6.06, "O": -2.61, "Ti": 5.35, "Zr": 5.54}}, "run_times": ["r²SCAN+rVV10 relaxation, perturbation theory with a field and Allen–Feldman sums in our DFT code (98 atoms): 535 s on 16 vCPUs (AMD EPYC)."]}